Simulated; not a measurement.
{"formula": "PbAcCuS3", "space_group": "P2_1/m", "property": "effective masses", "method": {"name": "r²SCAN+rVV10 without spin–orbit coupling or phonons, as the bare bands' conductivity masses, averaged over each edge's carriers at 300 K", "program": "The DFT code and BoltzTraP2 26.3.1", "known_error": "In our tests against HSE06 with spin–orbit coupling, r²SCAN's mean masses were 8% off for the electrons of 12 semiconductors and 13% off for the holes of nine, which were mostly too light."}, "notes": ["A carrier's mass is the harmonic mean over directions.", "The distance to the next band is the least at one k-point, among the states within 0.1 eV of the edge.", "Spin–orbit coupling on its heavy atoms can change the masses markedly.", "Coordinates of k are in the reciprocal axes of the conventional cell.", "The remaining notes are on the crystal's structure and ground state.", "r²SCAN+rVV10 puts Cu's and Ag's filled d levels too high, so such a compound's gap is typically 0.6 to 1.1 eV too narrow, and can close."], "caution": "Some of these results are doubtful; see the notes after them.", "structure": {"cell": {"a": 8.654, "b": 4.016, "c": 8.734, "beta": 99.37}, "sites": [["Pb", "2e", 0.1717, 0.25, 0.1481], ["Cu", "2e", 0.5869, 0.25, 0.585], ["Ac", "2e", 0.2252, 0.25, 0.6607], ["S", "2e", 0.5063, 0.25, 0.3109], ["S", "2e", 0.8387, 0.25, 0.0998], ["S", "2e", 0.8617, 0.25, 0.6026]], "relaxed_in": "r²SCAN+rVV10", "starting_structure": "a calculated one from the Alexandria database"}, "values": {"electron_mass_mₑ": 0.95, "electron_masses_by_direction_mₑ": {"along b": 0.56, "at 3° from the normal to the ab plane": 0.97, "at 3° from a": 3.1}, "electron_density_of_states_mass_mₑ": 1.5, "effective_density_of_conduction_states_at_300_K_per_cm3": 4.8e+19, "conduction_bottom_at": "Γ", "distance_to_the_next_conduction_band_eV": 0.16, "hole_mass_mₑ": 3.0, "hole_masses_by_direction_mₑ": {"at 19° from [10−1]": 1.8, "along b": 2.9, "at 18° from [101]": 9.4}, "hole_density_of_states_mass_mₑ": 3.2, "effective_density_of_valence_states_at_300_K_per_cm3": 1.5e+20, "valence_top_at": "Γ", "distance_to_the_next_valence_band_eV": 0.01}, "ground_state": {"method": "r²SCAN+rVV10", "program": "dft", "energy_above_hull_meV_per_atom": 52, "magnetic_order": "none"}, "notes_on_the_results": {"notes": ["With spin–orbit coupling the conduction bottom is at a point near k = (0.17, 0, −0.09), so the electrons' masses may differ from these.", "The remaining notes are on the crystal's structure and ground state.", "Another structure of this formula, one built by analogy with a form of PbYCuS₃, in space group Pnma, lies 41 meV per atom below the crystal."]}, "run_times": {"this_property": ["r²SCAN+rVV10 single point with band energies, 5 runs (12 atoms, 36 k-points): from 14 s (bands at 221 k-points) to 56 s (bands at 320 k-points) on 16 vCPUs, summing to 2.8 min.", "r²SCAN+rVV10 single point with band energies (12 atoms, 36 k-points, bands at 1 k-point): 41 s on 4 vCPUs (Intel Xeon).", "BoltzTraP2, band interpolation and Boltzmann transport (12 atoms, 4 bands, 496 irreducible k-points): 4 s on 4 vCPUs (AMD EPYC).", "Together these used 48 vCPU-minutes."]}}